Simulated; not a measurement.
{"formula": "MnFe2O4", "space_group": "Fd-3m", "property": "magnetocrystalline anisotropy and orbital moments", "method": {"name": "r²SCAN with spin–orbit coupling, by second variation with a local stand-in for r²SCAN's exchange–correlation kernel in the spins' response", "program": "dft", "known_error": "We haven't tested its orbital moments against measurements."}, "notes": ["In the calculated order, spins are parallel out to 3.02 Å, and opposed in all of the Fe–Mn pairs at 3.54 Å and in none of the Mn–Mn pairs at 3.69 Å. The real crystal's pattern can be another.", "The crystal and its order are cubic, so to second order in the coupling no direction is favoured. The fourth-order constant that is left isn't calculated.", "Orbital moments are means over a site's atoms, within atomic spheres, in second variation, and positive where parallel to the atom's spin.", "The finest k-mesh has 125 points, with 94 empty bands and a smearing of 0.05 eV.", "The remaining notes are on the crystal's structure and ground state.", "In our tests on oxides, the gap in r²SCAN with a U missed measured ones by 0.5 eV on average, and was about as often too wide as too narrow.", "r²SCAN+U can choose the wrong magnetic order, or give one to a crystal that really has none."], "structure": {"origin_choice": 2, "cell": {"a": 8.532}, "sites": [["Mn", "8a", 0.125, 0.125, 0.125], ["Fe", "16d", 0.5, 0.5, 0.5], ["O", "32e", 0.2613, 0.2613, 0.2613]], "relaxed_in": "r²SCAN+U (U = 1.7 eV on Mn and 2.5 eV on Fe)", "starting_structure": "a calculated one from the Materials Project"}, "values": {"anisotropy_constant_MJ_per_m3": null, "spin_magnetisation_T": 0.75, "orbital_moments_μB": {"spins along a": {"Mn": -0.003, "Fe": 0.015}}}, "measured": ["Measured: saturation magnetisation 0.503 T (spinel, 293 K).", "Measured: saturation magnetisation 0.503 T (jacobsite)."], "ground_state": {"method": "r²SCAN+U", "program": "dft", "energy_above_hull_meV_per_atom": 0, "magnetic_order": "ferrimagnetic"}, "notes_on_the_results": {"notes": ["Spin–orbit coupling is added to the collinear state by second variation. In r²SCAN the spin moments within atomic spheres are Mn −3.81, Fe 3.89, O 0.27 μB. This calculation leaves out the U, so its moments and gap differ from the ground state's. Without spin–orbit coupling, and on a rough k-mesh, the gap is about 0.2 eV."]}, "run_times": {"this_property": ["r²SCAN single point with force-theorem magnetic anisotropy, 2 runs (14 atoms, spin-polarised): 16 s (4×4×4 k-mesh) and 17 s (5×5×5 k-mesh) on 4 vCPUs (AMD EPYC)."]}}